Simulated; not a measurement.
{"material": "amorphous Hf₅₄Al₂₃Sr₂₃ oxide", "nominal_atomic_percent": {"Al": 8.66, "Hf": 20.34, "O": 62.34, "Sr": 8.66}, "how_its_cells_were_made": "The learned potential PET-MAD-S 1.6 cooled 6 melts of about 99 atoms (starting temperature 4300 to 4500 K) at 94 to 99 K/ps, with its pressure corrected to DFT's, to 45% of their starting temperature, and then to 300 K in a few ps. VASP, in r²SCAN+rVV10 without spin, then relaxed each glass's atoms and volume at 0 K. Springs kept the hot anions from pairing. So fast a quench leaves more disorder than a real glass has, and the composition may really crystallise or unmix.", "cells": 6, "density": {"method": "The volume that VASP's r²SCAN+rVV10 gave after the learned potential's quench.", "known_error": "It was 4% from the measured density (root mean square) in 45 oxide glasses and dense films.", "g_per_cm3": 6.93}, "thermal_conductivity": {"method": "Calculated by the harmonic theory of Allen and Feldman, in r²SCAN+rVV10 without spin, by our plane-wave PAW DFT code. That relaxed each cell's atoms again at its volume, to 0.003 eV/Å, and found its force constants by perturbation theory, at 500 eV and Γ. They were interpolated to 4×4×4 wavevectors, with the long-ranged forces of the Born charges. A mode's diffusivity sums its couplings to the others by the heat flux, and we gave that sum's delta function a Gaussian's standard deviation of 1.1 to 1.2 meV, which is four spacings of the lower half of the modes. The modes have Bose–Einstein statistics, and the structure is frozen at every temperature. Anharmonicity, the long free paths of sound waves, any electrons' heat and a film's interfaces are left out.", "known_error": "It usually reads low, and it failed its check on films. For about 55 bulk oxide glasses at room temperature, it gave a median 0.8 of the measured value, and 0.65 to 1.1 for eight in ten. About a quarter of those were measured as diffusivities, which we multiplied by our own heat capacities. For 19 oxide and nitride films the median was 0.8 too, but that range was 0.5 to 1.6, and it predicted the changes between one laboratory's films no better than assuming none. In–Zn and In–Ga–Zn oxides read 0.45 to 0.75, and no oxide of Hf or Zr could be checked. Other temperatures are nearly unchecked, and the cold values can be much lower still, as Si₃N₄'s was at 100 K.", "numerical_tests": "In tests on three to fourteen oxide cells each, other k-points, a higher cutoff or HSE06 moved the value at 300 K by under 2%. Twice the atoms moved Al₂O₃'s by 2%, and SiO₂'s by −1 ± 8%. VASP's force constants, with our own sum, agreed within 3% in two cells.", "cautions": ["Some of these results are doubtful; see the notes after them."], "at_300_k_w_per_m_k": 0.7, "its_standard_error_over_the_cells": 0.009, "by_cell_at_300_k_w_per_m_k": {"1": 0.686, "2": 0.695, "3": 0.733, "4": 0.705, "5": 0.71, "6": 0.673}, "thermal_diffusivity_at_300_k_mm2_per_s": 0.302, "by_temperature_w_per_m_k": {"100 K": 0.354, "150 K": 0.481, "200 K": 0.578, "250 K": 0.649, "300 K": 0.7, "400 K": 0.765, "500 K": 0.802, "600 K": 0.824}, "notes_on_the_results": {"cautions": ["In cell 2, some interpolated modes away from Γ are imaginary, and are left out."]}}, "minimum_thermal_conductivity": {"method": "Cahill and Pohl's formula, for comparison, with the speeds of sound from Voigt's averages of VASP's r²SCAN+rVV10 elastic constants. For those a learned potential proposed how the ions follow a strain.", "known_error": "For about 75 oxides and nitrides, the value at 300 K was a median 1.0 times the measured one, and 0.7 to 1.6 for eight in ten. Such cells' Young's moduli average about a fifth under the measured ones, so the speeds are probably a tenth low.", "longitudinal_and_transverse_speeds_km_per_s": [4.7, 2.5], "at_300_k_w_per_m_k": 0.87, "at_high_temperature_w_per_m_k": 0.96}, "thermodynamics": {"method": "Our harmonic sums over the same r²SCAN+rVV10 modes of our DFT code, at constant volume.", "known_error": "They weren't checked against measurements. They leave out anharmonicity, expansion, the glass transition and the configurational entropy.", "heat_capacity_j_per_g_k": {"100 K": 0.144, "150 K": 0.211, "200 K": 0.264, "250 K": 0.304, "300 K": 0.334, "400 K": 0.373, "500 K": 0.395, "600 K": 0.409}, "vibrational_entropy_at_300_k_j_per_k_and_mole_of_atoms": 20.5, "zero_point_energy_mev_per_atom": 68.6}, "vibrations": {"method": "Our sums over the same harmonic r²SCAN+rVV10 modes and Allen–Feldman diffusivities of our DFT code, with the cells pooled. A participation ratio is 1 where all atoms share a mode's energy equally.", "known_error": "They weren't checked against measurements. In four cells of various glasses, VASP's wavenumbers agreed within about 5 cm⁻¹ (root mean square). So small a cell describes the lowest band poorly, and overstates a localised mode's participation ratio.", "columns": ["per cent of the modes", "their mean diffusivity in mm²/s", "per cent of the conductivity at 300 K", "their mean participation ratio at Γ", "per cent of the infrared intensity at Γ, by the Born charges of every cell"], "by_wavenumber_per_cm": {"0 to 50": [2.1, 0.754, 6.8, 0.13, 0.2], "50 to 100": [8.9, 0.427, 16.5, 0.22, 1.0], "100 to 150": [10.4, 0.344, 15.2, 0.25, 1.9], "150 to 200": [9.0, 0.284, 10.6, 0.31, 3.3], "200 to 250": [7.4, 0.234, 6.9, 0.35, 5.0], "250 to 300": [6.9, 0.247, 6.5, 0.35, 8.3], "300 to 350": [6.6, 0.267, 6.4, 0.33, 10.4], "350 to 400": [6.7, 0.272, 6.2, 0.32, 10.9], "400 to 450": [6.4, 0.289, 5.8, 0.32, 9.9], "450 to 500": [6.5, 0.27, 5.1, 0.3, 9.4], "500 to 550": [6.0, 0.263, 4.2, 0.28, 9.7], "550 to 600": [5.2, 0.252, 3.2, 0.25, 8.2], "600 to 650": [4.1, 0.247, 2.2, 0.24, 5.5], "650 to 700": [3.6, 0.223, 1.6, 0.24, 3.6], "700 to 750": [3.5, 0.214, 1.3, 0.2, 4.1], "750 to 800": [2.9, 0.184, 0.8, 0.17, 3.3], "800 to 850": [2.1, 0.154, 0.5, 0.1, 2.6], "850 to 900": [1.3, 0.125, 0.2, 0.06, 1.8], "900 to 950": [0.5, 0.059, 0.0, 0.03, 0.8]}}, "dielectric_response": {"method": "Perturbation theory in r²SCAN+rVV10 by our DFT code, on a shifted 2×2×2 mesh, with the ions' part from the harmonic modes at Γ. One soft mode can dominate that part in a cell, so these are medians over every cell.", "known_error": "These weren't themselves checked against measurements. In 356 oxide cells both constants were a median 2% above those of a method in VASP, whose static constant erred by about 25% against measured oxides. That one was 1.6 to 1.8 times too high for five of nine films with much La or Zr, and only 0.4 to 0.6 of the four highest measured constants, those of Nb₂O₅, SrTa₂O₆, LaLuO₃ and a bismuth borate.", "electronic_dielectric_constant": 3.62, "static_dielectric_constant": 15.1, "mean_born_charges_e": {"Al": 2.78, "Hf": 4.61, "O": -2.26, "Sr": 2.58}}, "run_times": ["r²SCAN+rVV10 relaxation, perturbation theory with a field and Allen–Feldman sums in our DFT code, 6 runs (96 to 101 atoms): 651 to 806 s each on 16 vCPUs (AMD EPYC)."]}